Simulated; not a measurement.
{"formula": "Ba3Sn2VO9", "space_group": "C2/m", "property": "band gap", "method": {"name": "HSE06, without phonons or spin–orbit coupling, but for the values that name the coupling", "program": "dft", "known_error": "In our tests on seven magnetic oxides of Ti or V, HSE06's gap was 0.9 to 2.2 eV wider than the measured one."}, "notes": ["Whether the gap is direct is judged in the zone of the magnetic cell, which is twice as large as the crystal's primitive cell and folds its bands.", "Excitations within a partly filled d shell can absorb light far below this gap.", "That is with the moments along c, and is only an estimate, since a magnet's band edges may be other states in the two methods.", "The remaining notes are on the crystal's structure and ground state.", "r²SCAN+U can choose the wrong magnetic order, or give one to a crystal that really has none.", "A U can give moments to a compound with one d electron that really has none, as it does the metal SrVO₃, and VO₂, whose ions really pair.", "With a U, an order of the d orbitals can distort a crystal far more than it really does."], "structure": {"cell": {"a": 9.933, "b": 5.789, "c": 7.057, "beta": 90.83}, "sites": [["Ba", "2a", 0, 0, 0], ["Ba", "4i", 0.3349, 0, 0.3358], ["Sn", "4i", 0.3329, 0, 0.8284], ["V", "2c", 0, 0, 0.5], ["O", "2b", 0, 0.5, 0], ["O", "4e", 0.25, 0.25, 0], ["O", "4i", 0.1541, 0, 0.6599], ["O", "8j", 0.0856, 0.2459, 0.3395]], "relaxed_in": "r²SCAN+U (U = 1 eV on V)", "starting_structure": "a calculated one from the Alexandria database"}, "values": {"band_gap_eV": 2.87, "gap_type": "indirect, but nearly direct", "least_direct_gap_eV": 2.9, "band_gap_with_spin_orbit_eV": 2.87, "sizes_of_the_largest_moments_within_atomic_spheres_μB": {"V": 0.8}}, "ground_state": {"method": "r²SCAN+U", "program": "dft", "energy_above_hull_meV_per_atom": 60, "band_gap_eV": 1.26, "band_gap_with_spin_orbit_eV": 1.26, "magnetic_order": "antiferromagnetic"}, "notes_on_the_results": {"notes": ["Spin–orbit coupling doesn't change the gap in r²SCAN+U on this structure, and so is taken not to change HSE06's.", "The remaining notes are on the crystal's structure and ground state.", "The crystal's relaxation began in space group P-3m1 with 15 atoms in the primitive cell, and didn't keep that symmetry."]}, "run_times": {"this_property": ["HSE06 single point with band energies (30 atoms, 18 k-points, bands at 7 k-points, spin-polarised): 62 s on 16 vCPUs (AMD EPYC)."]}}